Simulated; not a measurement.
{"formula": "Ca3MgIn3", "space_group": "C2/m", "property": "relaxed structure and formation energy", "method": {"name": "r²SCAN", "program": "dft", "known_error": "On alloys and other crystals with few anions or none in our tests, it missed measured formation enthalpies by 0.05 eV per atom and volumes by 1.5% on average. Its competing phases and elements may have used any of our builds. Put on one zero, their energies agreed within 0.13 meV per atom in nine of ten, but about one magnetic run in fifty ended in another state."}, "notes": ["A learned potential took the relaxation's first steps, and DFT finished it. No distortion of lower symmetry was looked for, except any that an order of spins or orbitals brings, so the crystal may be unstable against one.", "The hull is built from a list of measured and predicted phases of these elements, in the same method. Most of those were relaxed by a learned potential and then loosely by DFT, which in a few left the potential's cell as it was.", "The states at the Fermi level are averaged over about 0.1 eV.", "A label such as Ca1 counts that element's sites, in the structure's order.", "The formation energy is relative to fcc Ca, hcp Mg and tetragonal In.", "Our list of phases has no other structure of this formula, so none was compared."], "values": {"formation_energy_eV_per_atom": -0.465, "energy_above_hull_meV_per_atom": 49, "cohesive_energy_eV_per_atom": 2.63, "band_gap_eV": 0.0, "states_at_fermi_level_per_eV_per_atom": 0.64, "unenhanced_sommerfeld_coefficient_mJ_per_K2_per_mol_of_atoms": 1.51, "density_g_per_cm3": 3.89, "volume_Å3_per_atom": 29.85, "magnetic_order": "none", "dimensions_of_bonding": 3, "is_polar": false, "nearest_neighbours_Å": {"Mg–In": 2.83, "In–In": 2.88, "Ca–In": 3.31}, "neighbours": {"Ca1": "6 In (2 at 3.31, 2 at 3.33 and 2 at 3.46 Å), 4 Mg (2 at 3.40, 1 at 3.59 and 1 at 3.60 Å) and 4 Ca (1 at 3.95, 1 at 4.10 and 2 at 4.20 Å) [1 more In at 3.99 Å]", "Ca2": "7 In at 3.38 to 3.51 Å and 6 Ca at 4.00 to 4.19 Å", "Ca3": "6 In at 3.31 to 3.48 Å, 2 Mg at 3.69 Å and 6 Ca at 4.00 to 4.20 Å", "Mg": "4 In (2 at 2.83, 1 at 2.99 and 1 at 3.00 Å), 6 Ca at 3.40 to 3.69 Å and 2 Mg at 3.71 Å", "In1": "3 Mg (2 at 2.83 and 1 at 3.00 Å), 1 In at 2.88 Å and 5 Ca (2 at 3.33, 1 at 3.34 and 2 at 3.46 Å)", "In2": "2 In at 2.90 and 2.95 Å (104° apart) and 7 Ca at 3.31 to 3.51 Å", "In3": "1 In at 2.95 Å, 1 Mg at 2.99 Å and 7 Ca at 3.31 to 3.48 Å"}, "lowest_mixture_of_other_formulas": [{"formula": "CaIn", "space_group": "I4/mmm", "share_of_atoms": 0.571, "formation_energy_eV_per_atom": -0.586, "structure_is_from": "the Materials Project"}, {"formula": "CaMgIn", "space_group": "P-62m", "share_of_atoms": 0.429, "formation_energy_eV_per_atom": -0.419, "structure_is_from": "OQMD"}], "energy_above_that_mixture_meV_per_atom": 49}, "structure": {"cell": {"a": 11.982, "b": 4.721, "c": 15.695, "beta": 109.69}, "sites": [["Ca", "4i", 0.0233, 0, 0.3812], ["Ca", "4i", 0.1077, 0, 0.9225], ["Ca", "4i", 0.2374, 0, 0.2253], ["Mg", "4i", 0.2636, 0, 0.594], ["In", "4i", 0.3751, 0, 0.4489], ["In", "4i", 0.3907, 0, 0.9234], ["In", "4i", 0.4721, 0, 0.7655]], "relaxed_in": "r²SCAN", "before_relaxation": {"source": "a calculated one from the Alexandria database", "space_group": "C2/m", "cell": {"a": 12.015, "b": 4.713, "c": 15.793, "beta": 109.35}, "sites": [["Ca", "4i", 0.0231, 0, 0.3815], ["Ca", "4i", 0.1073, 0, 0.9213], ["Ca", "4i", 0.238, 0, 0.2265], ["Mg", "4i", 0.265, 0, 0.5964], ["In", "4i", 0.3745, 0, 0.4493], ["In", "4i", 0.3883, 0, 0.9236], ["In", "4i", 0.4736, 0, 0.7653]]}}, "notes_on_the_results": {"notes": ["No lower state came from starting with parallel or opposed spins."]}, "run_times": {"relaxation_and_ground_state": ["The learned potential PET-MAD, first guess at the structure, which DFT may not use (14 atoms): 11 s on 4 vCPUs (Intel Xeon).", "r²SCAN single point (14 atoms, 25 k-points, spin-polarised): 28 s on 4 vCPUs (AMD EPYC).", "r²SCAN single point, 11 runs (14 atoms): from 5 s (108 k-points, light settings) to 50 s (108 k-points, spin-polarised, light settings) on 16 vCPUs, summing to 3.4 min.", "r²SCAN relaxation, 2 runs (14 atoms, 5 steps): 22 s (120 k-points) and 28 s (288 k-points) on 16 vCPUs (AMD EPYC).", "r²SCAN single point with band energies (14 atoms, 120 k-points, bands at 168 k-points): 23 s on 16 vCPUs (AMD EPYC).", "Together these used 76 vCPU-minutes."]}}